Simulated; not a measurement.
{"formula": "Hf6RhBi2", "space_group": "P-62m", "property": "relaxed structure and formation energy", "method": {"name": "r²SCAN", "program": "our DFT code", "known_error": "On compounds other than oxides and halides in our tests, it missed measured formation enthalpies by 0.06 eV per atom and volumes by 1.6% on average. Its competing phases and elements may have used any of our builds. Put on one zero, their energies agreed within 0.13 meV per atom in nine of ten, but about one magnetic run in fifty ended in another state."}, "notes": ["A learned potential took the relaxation's first steps, and DFT finished it. No distortion of lower symmetry was looked for, except any that an order of spins or orbitals brings, so the crystal may be unstable against one.", "The values with spin–orbit coupling rest on a further run, with no atom moved. All the others leave it out. In our tests on six compounds, our DFT code and VASP differed by 0.01 eV per atom on average in the coupling's effect on the formation energy.", "The hull is built from a list of measured and predicted phases of these elements, in the same method. Most of those were relaxed by a learned potential and then loosely by DFT, which in a few left the potential's cell as it was.", "In our tests the cohesive energies of 22 transition metals missed by 0.4 eV per atom on average, and a compound carries its elements' errors in proportion.", "Without spin–orbit coupling, which lowers free atoms of Tl, Pb, Bi and Po, the cohesive energy is too high.", "The states at the Fermi level are averaged over about 0.1 eV.", "A label such as Hf1 counts that element's sites, in the structure's order.", "The formation energy is relative to hcp Hf, fcc Rh and rhombohedral Bi.", "Our list of phases has no other structure of this formula, so none was compared."], "structure": {"cell": {"a": 7.893, "c": 3.634}, "sites": [["Hf", "3f", 0.3949, 0, 0], ["Hf", "3g", 0.7558, 0, 0.5], ["Rh", "1a", 0, 0, 0], ["Bi", "2d", "1/3", "2/3", 0.5]], "relaxed_in": "r²SCAN", "before_relaxation": {"source": "a calculated one from the Open Quantum Materials Database", "space_group": "P-62m", "cell": {"a": 7.93, "c": 3.63}, "sites": [["Hf", "3f", 0.3925, 0, 0], ["Hf", "3g", 0.7548, 0, 0.5], ["Rh", "1a", 0, 0, 0], ["Bi", "2d", "1/3", "2/3", 0.5]]}}, "values": {"formation_energy_eV_per_atom": -0.383, "energy_above_hull_meV_per_atom": 0, "cohesive_energy_eV_per_atom": 5.74, "band_gap_eV": 0.0, "states_at_fermi_level_per_eV_per_atom": 0.51, "unenhanced_sommerfeld_coefficient_mJ_per_K2_per_mol_of_atoms": 1.2, "density_g_per_cm3": 13.48, "volume_Å3_per_atom": 21.78, "magnetic_order": "none", "formation_energy_with_spin_orbit_eV_per_atom": -0.366, "band_gap_with_spin_orbit_eV": 0.0, "states_at_fermi_level_with_spin_orbit_per_eV_per_atom": 0.52, "dimensions_of_bonding": 3, "is_polar": false, "nearest_neighbours_Å": {"Hf–Rh": 2.65, "Hf–Bi": 3.03}, "neighbours": {"Hf1": "4 Bi at 3.03 Å, 1 Rh at 3.12 Å and 8 Hf (4 at 3.27, 2 at 3.38 and 2 at 3.63 Å)", "Hf2": "2 Rh at 2.65 Å (87° apart), 2 Bi at 3.04 Å and 10 Hf at 3.27 to 3.63 Å", "Rh": "9 Hf (6 at 2.65 and 3 at 3.12 Å)", "Bi": "9 Hf (6 at 3.03 and 3 at 3.04 Å)"}, "shortest_distances_of_other_pairs_Å": {"Rh–Rh": 3.63, "Bi–Bi": 3.63}, "lowest_mixture_of_other_formulas": [{"formula": "Hf2Bi", "space_group": "C2/m", "share_of_atoms": 0.667, "formation_energy_eV_per_atom": -0.212, "structure_is_from": "the Materials Project"}, {"formula": "Hf2Rh", "space_group": "Fd-3m", "share_of_atoms": 0.333, "formation_energy_eV_per_atom": -0.639, "structure_is_from": "the Materials Project"}], "energy_above_that_mixture_meV_per_atom": -29}, "notes_on_the_results": {"notes": ["The relaxed crystal is itself among the listed phases, one built by analogy with a form of Hf₆CoBi₂.", "No lower state came from starting with parallel spins."]}, "run_times": {"relaxation_and_ground_state": ["The learned potential PET-MAD, first guess at the structure, which DFT may not use (9 atoms): 14 s on 4 vCPUs (AMD EPYC).", "Our DFT code, r²SCAN single point, 5 runs (9 atoms): from 16 s (250 k-points, light settings) to 34 s (686 k-points) on 4 vCPUs (AMD EPYC), summing to 2.1 min.", "Our DFT code, r²SCAN relaxation (9 atoms, 250 k-points, 7 steps): 48 s on 4 vCPUs (AMD EPYC).", "Our DFT code, r²SCAN single point with band energies (9 atoms, 275 k-points, bands at 132 k-points): 17 s on 16 vCPUs (AMD EPYC).", "Our DFT code, r²SCAN single point with density of states (9 atoms, 128 k-points, 1,024-point k-mesh for the density of states): 27 s on 4 vCPUs (AMD EPYC).", "Our DFT code, r²SCAN+SOC single point with density of states (9 atoms, 128 k-points, 1,024-point k-mesh for the density of states): 37 s on 16 vCPUs (AMD EPYC).", "Together these used 29 vCPU-minutes."]}}